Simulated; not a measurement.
{"formula": "Nb10Si6C", "space_group": "P-31m", "property": "surface energy and work function", "of": {"face": "(1 0 -1 1)", "termination": "Nb, with NbSi at 0.61 Å beneath it as cut"}, "method": {"name": "r²SCAN on a slab", "program": "dft", "known_error": "In our r²SCAN tests, work functions were 0.2 eV too low on average and up to 0.7 (37 faces of 16 crystals), and five elements' mean surface energies within 21% of measurement; compounds' are untested."}, "notes": ["The surface stress is rough: in our test on one face of a metal, it went from 0.8 to 1.9 N/m with the mesh and the thickness.", "The cut parts a slightly buckled plane of atoms, and a face that ends in the whole plane can have very different values.", "The cut breaks 28.3 Nb–Nb (2.62 to 3.25 Å) and 28.3 Nb–Si (2.64 to 2.90 Å) bonds per nm², for the two new faces together.", "The slab is bare and stoichiometric. A learned potential (PET-OMat) chose its cut and starting positions, from which r²SCAN relaxed it. A reconstruction may have been missed, and no other thickness was tried."], "values": {"surface_energy_J_per_m2": 2.56, "work_function_eV": 3.72, "tensile_surface_stress_averaged_over_directions_N_per_m": 1.5, "outer_atoms_move_out_from_slab_middle_A": {"Nb": -0.39}}, "structure": {"cell": {"a": 7.566, "c": 5.248}, "sites": [["Nb", "2c", "1/3", "2/3", 0], ["Nb", "2d", "1/3", "2/3", 0.5], ["Nb", "6k", 0.2415, 0, 0.2441], ["Si", "6k", 0.3998, 0, 0.7412], ["C", "1a", 0, 0, 0]], "relaxed_in": "r²SCAN", "starting_structure": "a guess, made by putting other elements into another crystal's structure, and relaxing or resizing it with learned potentials", "slab": {"atoms": 51, "thickness_A": 12.3, "surface_cell": {"a": 7.57, "b": 9.21, "gamma": 65.7}}}, "ground_state": {"method": "r²SCAN", "program": "dft", "energy_above_hull_meV_per_atom": 0, "magnetic_order": "none"}, "run_times": {"this_property": ["The learned potential PET-OMat, first guess at the structure, which DFT may not use (17 atoms): 13 s on 4 vCPUs (AMD EPYC).", "The learned potential PET-OMat, screening and relaxations of candidate slabs, 3 runs (at most 112 atoms): from 65 s (1 face) to 3.7 min (13 faces) on 16 vCPUs (AMD EPYC), summing to 6.4 min.", "r²SCAN relaxation in a fixed cell, 4 runs (cell with vacuum): from 12 s (34 atoms, 25 k-points, 6 steps) to 67 s (51 atoms, 20 k-points, 7 steps) on 16 vCPUs (AMD EPYC), summing to 2.2 min.", "r²SCAN single point, 7 runs: from 14 s (17 atoms, 832 k-points) to 62 s (51 atoms, 48 k-points, cell with vacuum) on 16 vCPUs (AMD EPYC), summing to 4.3 min.", "Together these used 3.5 vCPU-hours.", "These runs were for 4 cuts of its faces together."]}}